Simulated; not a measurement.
{"formula": "Zr2Rh2In", "space_group": "P4/mbm", "property": "orbital make-up of the electronic states", "method": {"name": "r²SCAN, with Löwdin's projections of the states", "program": "our DFT code", "known_error": "In our tests on 61 crystals, our DFT code and VASP agreed within 0.05 eV on a centre and 1 point on a share nine times in ten, but another choice of orbitals often changes a share by 10 to 60% of itself, and typically moves a centre by 0.1 eV, or by 0.3 for an early metal's d and 0.7 for a metal's p."}, "notes": ["Our DFT code projects the states on free atoms' orbitals, made orthogonal by Löwdin's method, and our own script averages over energy, so counts and shares are approximate.", "A shell's centre is the mean energy of the middle 80% of its filled states, over all its element's atoms, and its marks are the means around their 10% and 90% points. Its count includes its share of the bonds, so a formally empty shell has one too.", "Energies are from the Fermi level, and states are counted down to −12 eV, or −17 for Zr 4d, In 5s and In 5p. A shell may have gaps between its marks, so its centre is a mean and needn't be a level. Weight in a distant band can pull a mark far out, and the centre too.", "Densities of states are of both spins, and are converged to about 5%, except beside narrow peaks and in dips. Those at the Fermi level are averaged over about 0.1 eV, so beside a steep edge they take in its tail.", "The rest of the states lies in shells that aren't named, such as most elements' outer s, or in no orbital, as between the atoms. Most metals' empty p shells aren't projected on, so their neighbours' counts and shares take in part of that weight.", "These states are calculated without spin–orbit coupling, which would split In 5p."], "values": {"filled_shells": {"Zr 4d": {"electrons_per_atom": 2.9, "centre_eV": -2.5, "lower_mark_eV": -4.6, "upper_mark_eV": -0.4}, "Rh 4d": {"electrons_per_atom": 8.3, "centre_eV": -2.77, "lower_mark_eV": -4.1, "upper_mark_eV": -1.3}, "In 5s": {"electrons_per_atom": 1.1, "centre_eV": -6.1, "lower_mark_eV": -7.7, "upper_mark_eV": -1.8}, "In 5p": {"electrons_per_atom": 2.3, "centre_eV": -2.79, "lower_mark_eV": -5.4, "upper_mark_eV": -0.4}}, "states_at_the_fermi_level_per_eV_per_atom": 0.59, "mean_states_per_eV_per_atom_in_ranges_from_the_fermi_level": {"−1.5 to 0 eV": 0.71, "−0.3 to 0 eV": 0.62, "0 to 0.3 eV": 0.64, "0 to 1.5 eV": 0.51}, "shares_at_the_fermi_level_percent": {"Zr 4d": 51, "Rh 4d": 23, "In 5p": 13, "In 5s": 1, "the rest": 12}, "states_at_the_fermi_level_per_eV_per_atom_of_its_element": {"Zr 4d": 0.74, "Rh 4d": 0.33, "In 5s": 0.039, "In 5p": 0.39}}, "structure": {"cell": {"a": 7.533, "c": 3.29}, "sites": [["Zr", "4g", 0.1672, 0.6672, 0], ["Rh", "4h", 0.3681, 0.8681, 0.5], ["In", "2b", 0, 0, 0.5]], "relaxed_in": "r²SCAN", "starting_structure": "a calculated one from the Open Quantum Materials Database"}, "ground_state": {"method": "r²SCAN", "program": "our DFT code", "energy_above_hull_meV_per_atom": 7, "magnetic_order": "none"}, "notes_on_the_results": {"notes": ["Within 1.5 eV of the Fermi level the density of states, per eV and atom and averaged over about 0.1 eV, is highest (0.97) at −0.65 eV. It stays above half of that from −1.53 to +0.33 eV, which reaches beyond those 1.5 eV. Within 1.5 eV of the Fermi level it is lowest (0.32) at +0.45 eV."]}, "run_times": {"this_property": ["Our DFT code, r²SCAN single point with density of states (10 atoms, 275 k-points, 1,620-point k-mesh for the density of states): 17 s on 16 vCPUs (AMD EPYC)."]}}